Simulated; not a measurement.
{"material": "amorphous As₂₈Ge₂₆Se₂₈Te₁₈", "family": "infrared chalcogenide glasses", "design": {"base": "As", "second": "Ge", "second_percent": 26, "third": "Te", "third_percent": 18, "fourth": "Se", "fourth_percent": 28}, "nominal_atomic_percent": {"As": 28.0, "Ge": 26.0, "Se": 28.0, "Te": 18.0}, "method": "One cell of this glass, which learned potentials quenched from the melt and DFT then relaxed. One cell's values scatter about the glass's. The melts were cooled under a load, which was chosen to bring six trial glasses near their measured densities. So fast a quench leaves more disorder than a real glass has, and the composition may really crystallise or unmix. VASP then calculated the cells in r²SCAN+rVV10 at one k-point, without spin. A cell counts as relaxed if no force is over 0.15 eV/Å. A learned potential proposes how the ions follow a strain or a field, and directions in which it slides are pinned. That can leave one cell's modulus a fifth too high. The moduli are Voigt's averages, an upper bound. Neighbours are counted within 0.4 Å of the sum of their covalent radii but not across four-membered rings, and their means are over the atoms. The mean bond length averages each kind of bond's median. The formation energy is from the elements' crystals and molecules, whose runs had their own cutoff and k-meshes, with no correction. The electrons' responses are plain r²SCAN's. The spectrum is of independent electrons on a finer mesh, with the empty bands raised by HSE06's shift. Tauc's line is fitted where α is 100,000 to 400,000 per cm. The index is at 1550 nm, from that spectrum alone. The index leaves out the defects' absorption, below the Tauc gap or under 0.25 eV in r²SCAN. A nearly gapless cell's index can be a fifth from the others'.", "check_against_measurements": {"summary": "Against measurements on chalcogenide films and glasses, this method's mean error, and its root-mean-square error in a change, were: density 3% low and 4% (32 cases, and 1 with no value); Young's modulus 14% low and 20% (32 cases); index 7% high and 11% (18 cases); dielectric constant κ 4% high and 24% (8 cases, and 2 with no value); Tauc gap 22% low and 29% (27 cases). Over amorphous materials of all sorts, they were 1% high and 2% for 50 bond lengths, and 1% high and 13% for 53 coordination numbers. Between like materials the Tauc gap did no better than predicting no change. There were too few cases to judge dielectric constant κ. No formation energy or thermal conductivity was compared.", "properties": {"density": {"bar": "met", "least_change_taken_as_resolved": "10%"}, "Young's modulus": {"bar": "missed, with an error in a change of 20%, against a bar of 13% and 44% for predicting no change", "least_change_taken_as_resolved": "22%"}, "refractive index": {"bar": "missed, with an error in a change of 11%, against a bar of 3.5% and 22% for predicting no change", "least_change_taken_as_resolved": "13%"}, "mean bond length": {"bar": "missed, with an error in a change of 2.7% among films, against a bar of 2% and 22% for predicting no change", "least_change_taken_as_resolved": "4%"}, "mean coordination number": {"bar": "missed, with an error in a change of 13% (15% among films), against a bar of 10% and 69% for predicting no change", "least_change_taken_as_resolved": "17%"}}, "failed": {"Tauc gap, between like materials": "an error in a change of 29%, against a bar of 9% and 24% for predicting no change"}}, "atoms_in_the_cell": {"As": 28, "Ge": 26, "Se": 28, "Te": 18}, "density_g_per_cm3": 4.855, "youngs_modulus_gpa": 22.979, "mean_coordination": 2.78, "mean_bond_length_angstrom": 2.503, "formation_energy_ev_per_atom": -0.018, "static_dielectric_constant": 15.027, "refractive_index": 3.527, "tauc_gap_ev": 0.825, "bulk_modulus_gpa": 17.324, "shear_modulus_gpa": 8.984, "electronic_dielectric_constant": 10.604, "hse06_gap_between_levels_at_gamma_ev": 0.971, "failures": [], "structure_from_the_learned_potential": {"cubic_cell_side_angstrom": 14.327, "positions_angstrom": {"As": [[0.539, 8.679, 4.654], [6.764, 7.21, 13.557], [2.621, 3.544, 8.991], [13.075, 8.717, 6.407], [3.937, 5.617, 6.932], [13.463, 2.304, 10.585], [11.491, 9.304, 2.773], [9.222, 3.613, 3.151], [7.59, 0.308, 13.763], [13.586, 10.411, 3.391], [10.081, 7.589, 14.246], [12.251, 13.253, 10.523], [7.663, 9.904, 10.356], [3.567, 9.566, 11.521], [11.094, 3.969, 0.417], [10.46, 7.848, 11.816], [10.248, 4.58, 5.199], [1.995, 10.477, 5.622], [11.381, 4.547, 9.457], [9.148, 1.748, 9.532], [1.872, 4.261, 6.689], [2.5, 1.074, 9.124], [6.92, 3.598, 4.092], [0.686, 4.264, 10.391], [0.127, 11.859, 6.653], [9.677, 0.892, 12.505], [10.236, 1.465, 3.928], [12.47, 10.98, 5.545]], "Ge": [[1.57, 12.88, 12.016], [11.146, 1.523, 0.014], [8.272, 5.295, 8.263], [2.849, 4.3, 3.409], [10.265, 0.16, 1.862], [1.447, 9.298, 12.824], [0.408, 2.168, 0.493], [6.145, 5.585, 2.603], [6.787, 10.486, 6.745], [11.276, 0.566, 8.807], [9.215, 6.797, 5.153], [9.826, 12.145, 8.233], [1.663, 5.328, 0.262], [4.394, 7.673, 12.929], [13.582, 0.045, 3.198], [1.093, 0.896, 11.17], [3.012, 14.091, 3.894], [7.139, 9.55, 14.121], [7.972, 7.575, 11.382], [11.508, 7.801, 4.752], [4.391, 1.159, 13.144], [11.141, 5.499, 11.716], [7.284, 9.606, 3.39], [5.893, 2.157, 2.355], [2.482, 7.58, 10.478], [4.791, 12.527, 9.595]], "Se": [[12.201, 5.585, 4.201], [3.672, 5.82, 11.589], [13.218, 0.583, 13.724], [13.279, 1.726, 8.26], [0.798, 5.097, 2.58], [10.35, 6.422, 8.403], [3.965, 3.472, 1.477], [8.404, 13.165, 1.217], [11.941, 12.855, 2.41], [10.808, 13.737, 6.789], [5.261, 14.256, 2.605], [2.117, 2.281, 12.83], [0.259, 7.829, 11.355], [12.481, 2.202, 3.295], [8.251, 3.002, 7.562], [6.654, 12.727, 6.015], [9.447, 9.888, 0.2], [7.304, 6.725, 6.63], [9.487, 4.259, 12.932], [11.669, 11.212, 9.445], [7.146, 5.561, 10.329], [8.863, 11.15, 3.836], [2.872, 2.673, 5.138], [5.671, 9.223, 5.105], [7.519, 2.419, 0.572], [5.744, 10.038, 1.638], [8.184, 7.258, 3.004], [1.243, 0.136, 1.854]], "Te": [[13.611, 5.657, 8.679], [14.22, 11.318, 13.322], [8.027, 13.665, 9.51], [5.506, 9.605, 8.861], [2.329, 7.52, 7.837], [6.484, 11.278, 12.303], [3.526, 13.018, 13.696], [9.245, 9.827, 7.234], [2.648, 11.445, 3.298], [4.357, 13.27, 7.006], [2.141, 11.842, 9.696], [2.546, 7.951, 0.608], [0.211, 14.209, 5.613], [4.798, 1.008, 10.421], [10.537, 12.776, 12.46], [4.08, 6.457, 4.326], [13.212, 4.692, 13.245], [12.562, 7.877, 0.845]]}}, "structure_relaxed_by_dft": {"cubic_cell_side_angstrom": 14.269, "positions_angstrom": {"As": [[0.567, 8.608, 4.728], [6.744, 7.128, 13.569], [2.658, 3.511, 8.842], [12.999, 8.739, 6.43], [3.809, 5.581, 6.878], [13.42, 2.327, 10.528], [11.459, 9.273, 2.774], [9.186, 3.666, 3.088], [7.561, 0.315, 13.641], [13.605, 10.301, 3.373], [10.003, 7.522, 14.203], [12.239, 13.219, 10.473], [7.63, 9.788, 10.285], [3.512, 9.582, 11.499], [11.143, 3.919, 0.466], [10.411, 7.867, 11.785], [10.181, 4.51, 5.224], [1.994, 10.472, 5.656], [11.384, 4.508, 9.427], [9.097, 1.758, 9.516], [1.802, 4.151, 6.571], [2.562, 1.022, 9.073], [6.885, 3.574, 4.076], [0.741, 4.245, 10.298], [0.105, 11.843, 6.638], [9.652, 0.912, 12.383], [10.146, 1.505, 3.906], [12.416, 10.965, 5.464]], "Ge": [[1.529, 12.797, 11.967], [11.144, 1.488, 14.243], [8.2, 5.246, 8.257], [2.856, 4.254, 3.347], [10.239, 0.179, 1.845], [1.386, 9.249, 12.792], [0.42, 2.198, 0.404], [6.16, 5.591, 2.626], [6.76, 10.487, 6.68], [11.212, 0.565, 8.744], [9.14, 6.752, 5.215], [9.836, 12.084, 8.17], [1.583, 5.191, 0.344], [4.367, 7.638, 12.893], [13.534, 0.102, 3.192], [1.088, 0.874, 11.103], [3.032, 14.076, 3.945], [7.135, 9.48, 14.098], [7.932, 7.489, 11.38], [11.427, 7.789, 4.785], [4.356, 1.11, 13.163], [11.153, 5.523, 11.668], [7.179, 9.624, 3.376], [5.883, 2.162, 2.291], [2.464, 7.598, 10.423], [4.841, 12.486, 9.577]], "Se": [[12.171, 5.561, 4.346], [3.697, 5.829, 11.461], [13.211, 0.524, 13.618], [13.224, 1.736, 8.191], [0.725, 4.995, 2.671], [10.293, 6.362, 8.378], [3.918, 3.447, 1.385], [8.383, 13.133, 1.13], [11.896, 12.811, 2.471], [10.725, 13.711, 6.698], [5.257, 14.21, 2.544], [2.149, 2.292, 12.736], [0.216, 7.792, 11.278], [12.418, 2.242, 3.302], [8.124, 2.991, 7.521], [6.663, 12.726, 5.949], [9.428, 9.823, 0.335], [7.189, 6.694, 6.66], [9.519, 4.302, 12.954], [11.733, 11.185, 9.327], [7.201, 5.412, 10.389], [8.829, 11.101, 3.79], [3.005, 2.619, 5.082], [5.56, 9.247, 5.076], [7.432, 2.472, 0.457], [5.663, 10.042, 1.595], [8.094, 7.245, 3.05], [1.258, 0.251, 1.87]], "Te": [[13.608, 5.66, 8.59], [14.11, 11.27, 13.309], [8.021, 13.579, 9.487], [5.433, 9.617, 8.78], [2.158, 7.44, 7.803], [6.526, 11.166, 12.241], [3.468, 12.908, 13.655], [9.193, 9.771, 7.213], [2.638, 11.45, 3.315], [4.386, 13.28, 6.987], [2.151, 11.776, 9.623], [2.487, 7.874, 0.624], [0.234, 14.198, 5.596], [4.812, 1.073, 10.424], [10.492, 12.709, 12.338], [4.048, 6.444, 4.266], [13.224, 4.656, 13.195], [12.464, 7.707, 0.929]]}}, "run_times": ["melt and quench on a learned NEP in LAMMPS, and an anneal on PET-MAD-S 1.6, 6 runs (100 atoms): 1,006 to 1,908 s each on 4 vCPUs (AMD EPYC).", "r²SCAN+rVV10 relaxation in VASP, 6 runs (100 atoms): 287 to 1,401 s each on 16 vCPUs (AMD EPYC, Intel Xeon).", "r²SCAN response to a field in VASP, 4 runs (100 atoms): 1,054 to 3,078 s each on 16 vCPUs (AMD EPYC, Intel Xeon).", "r²SCAN+rVV10 force constants in VASP, 4 runs (100 atoms): 496 to 674 s each on 16 vCPUs (AMD EPYC, Intel Xeon).", "r²SCAN+rVV10 elastic constants in VASP, 6 runs (100 atoms): 605 to 1,113 s each on 16 vCPUs (AMD EPYC, Intel Xeon).", "HSE06 levels in VASP, 4 runs (100 atoms): 168 to 357 s each on 16 vCPUs (AMD EPYC).", "r²SCAN optical spectrum in VASP, 4 runs (100 atoms): 460 to 588 s each on 16 vCPUs (AMD EPYC, Intel Xeon)."]}